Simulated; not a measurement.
{"formula": "YAl3", "space_group": "P6_3/mmc", "property": "relaxed structure and ground state", "method": {"name": "revPBE+D3", "program": "dft", "in_general": "The crystal is relaxed with density functional theory in a plane-wave PAW code, using revPBE+D3, with spin. That is revPBE, a GGA functional, with the D3(BJ) correction for dispersion forces. DFT starts from a learned potential's guess (PET-MAD or PET-OMat) where that lies near the starting structure, and from the starting structure too where the guess goes far. A few collinear magnetic orders are tried wherever a moment survives, and the relaxation keeps the starting symmetry unless such an order lowers it. All this is at 0 K, for perfectly ordered crystals, without zero-point energy, spin–orbit coupling or a Hubbard U."}, "values": {"volume_Å3_per_atom": 18.6, "density_g_per_cm3": 3.79, "formation_energy_eV_per_atom": -0.441, "band_gap_eV": 0.0, "magnetic_order": "none"}, "structure": {"cell": {"a": 6.134, "c": 4.567}, "sites": [["Y", "2c", "1/3", "2/3", 0.25], ["Al", "6h", 0.8513, 0.7026, 0.25]], "relaxed_in": "revPBE+D3", "starting_structure": "a calculated one from the Materials Project", "before_relaxation": {"space_group": "P6_3/mmc", "cell": {"a": 6.266, "c": 4.595}, "sites": [["Y", "2c", "1/3", "2/3", 0.25], ["Al", "6h", 0.8548, 0.7096, 0.25]]}}, "notes_on_the_results": {"notes": ["Relaxed YAl₃: space group P6_3/mmc, 8 atoms in the primitive cell, 18.60 Å³ per atom, 3.79 g/cm³", "Neighbours: Y has 12 Al (6 at 3.01 and 6 at 3.07 Å) [anticuboctahedron]. Al has 6 Al (2 at 2.74 and 4 at 2.78 Å) and 4 Y (2 at 3.01 and 2 at 3.07 Å).", "Formation energy: −0.441 eV per atom, from hcp Y (space group P6_3/mmc) and fcc Al (space group Fm-3m).", "Magnetism: no moments survive from a start with parallel spins.", "Band gap (revPBE+D3): none, so it is a metal. The density of states at the Fermi level, averaged over about 0.1 eV, is 0.40 per eV per atom."]}, "run_times": {"this_calculation": ["revPBE+D3 single point, 4 runs (8 atoms): from 3 s (288 k-points, light settings) to 4 s (288 k-points, spin-polarised, light settings) on 4 vCPUs (AMD EPYC), summing to 15 s.", "revPBE+D3 relaxation, 2 runs (8 atoms): 6 s (288 k-points, 6 steps) and 7 s (704 k-points, 5 steps) on 4 vCPUs (AMD EPYC).", "revPBE+D3 single point with band energies (8 atoms, 441 k-points, bands at 152 k-points): 6 s on 4 vCPUs (AMD EPYC).", "s-dftd3, D3 dispersion energies at several volumes (8 atoms): 1 s on 4 vCPUs (Intel Xeon).", "Together these used 2.3 vCPU-minutes."]}}